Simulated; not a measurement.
{"formula": "Sb2S3", "space_group": "Pnma", "property": "a dopant's or impurity's charge states, levels and formation energy", "of": {"defect": "As on Sb's site", "site": ["Sb", "4c", 0.3524, 0.25, 0.9652]}, "series": ["Guests on Sb's site in Sb2S3 (Pnma)", "As on Sb's site in different crystals"], "results": {"r²SCAN+rVV10": {"method": {"name": "r²SCAN+rVV10 supercell at one k-point, searched from several starting structures in PBEsol, corrected for its size, and set against HSE06's band edges, with the energies of the states that are stable or nearly so from a larger supercell of 120 atoms at four k-points", "program": "VASP 6.6.1 for the supercells and the alignment of the band edges, and our DFT code for the host's permittivities, gap in HSE06 and competing phases, with our own scripts for the search, the relaxations and the size correction", "known_error": "As it's run here, against 16 measured levels of s and p elements on a site (12 in Si or Ge), this method was 0.09 eV off on average, or 7% of the gap (34% at worst), where guessing mid-gap is 31% off. That passed our mark. It gave no value for 2 more. The tests of the method as it's run here weren't blind: the calculation, and our rules for which values count, were refined after results on those cases had been seen, though nothing was fitted to them. Formation energies were checked only for 8 interstitial 3d metals in Si, and were 0.43 eV (16%) from measured ones on average, and mostly too low.", "formation_energies": "They are VASP's, all shifted by under 0.01 eV, which is our DFT code's difference from it on single points at a charge of 0, each with its own elements. That is because VASP's PAW files here are lighter."}, "values": {"host_band_gap_in_HSE06_eV": 1.83, "stable_charges": [2, 0, -2], "further_charges_may_be_stable": true, "transition_levels": [{"charges": "+2/0", "above_valence_band_eV": 0.21, "below_conduction_band_eV": 1.62}, {"charges": "0/-2", "above_valence_band_eV": 1.64, "below_conduction_band_eV": 0.19}], "formation_energy_with_fermi_level_at_valence_band_top_eV": {"+2": -0.31, "0": 0.12, "-2": 3.39}, "formation_energy_with_fermi_level_in_mid_gap_eV": 0.12, "growth_for_these_energies": {"favours_the_defect": "most", "chemical_potentials_from_elements_at_0_K_eV": {"As": -0.43, "Sb": -0.8}, "in_equilibrium_with": ["solid As₂S₃ from the Materials Project"]}}, "bader_charges": {"method": "Bader's partition of r²SCAN+rVV10's density in our DFT code, on VASP's structures and spins, in units of e. They are usually much smaller than formal charges.", "by_the_cell's_charge": {"+2": {"guest": 0.9, "atom_that_it_replaces": 1.29, "nearest_neighbours": [{"element": "S", "count": 3, "mean_charge": -0.72, "in_the_perfect_crystal": -0.86}]}, "0": {"guest": 0.9, "atom_that_it_replaces": 1.29, "nearest_neighbours": [{"element": "S", "count": 3, "mean_charge": -0.74, "in_the_perfect_crystal": -0.84}]}, "−2": {"guest": 0.5, "atom_that_it_replaces": 1.29, "nearest_neighbours": [{"element": "S", "count": 2, "mean_charge": -0.77, "in_the_perfect_crystal": -0.85}]}}}, "second_code": {"method": "Our DFT code repeated the stable states in r²SCAN+rVV10 as single points on VASP's structures and spins, with its own PAW files and its own energies of the elements. It then searched each for a lower electronic state, with the spin free and the atoms held. The structures, the band edges, any change in a larger supercell and any hydrogen-like estimate are taken from the first calculation, so those aren't checked.", "levels_above_valence_band": {"(+2/0)": {"VASP_eV": 0.21, "dft_eV": 0.2, "difference_as_percent_of_the_gap": -0.4}}, "formation_energy_from_the_elements_in_mid_gap": {"VASP_eV": 0.48, "dft_eV": 0.48, "difference_as_percent": -0.4}, "search_by_charge": {"+2": "It found no state more than 0.05 eV lower.", "0": "It found no state more than 0.05 eV lower.", "−2": "It found no state more than 0.05 eV lower."}}}, "HSE06": {"method": {"name": "HSE06 supercell at one k-point, with the atoms relaxed from where r²SCAN+rVV10 left them after a search in PBEsol, and corrected for its size, with r²SCAN+rVV10's changes of energy in a larger supercell of 120 atoms at four k-points", "program": "Our DFT code, after the semilocal runs in VASP 6.6.1, with our own scripts for the search, the relaxations and the size correction", "known_error": "As it's run here, against 18 measured levels of s and p elements on a site (13 in Si or Ge), this method was 0.08 eV off on average, or 9% of the gap (36% at worst), and mostly too high, where guessing mid-gap is 32% off. That passed our mark. The tests of the method as it's run here weren't blind: the calculation, and our rules for which values count, were refined after results on those cases had been seen, though nothing was fitted to them."}, "values": {"host_band_gap_eV": 1.84, "stable_charges": null, "transition_levels": [{"charges": "+2/0", "above_valence_band_eV": null, "below_conduction_band_eV": null}, {"charges": "0/-2", "above_valence_band_eV": null, "below_conduction_band_eV": null}]}}, "DD-RSH-CAM": {"method": {"name": "DD-RSH-CAM supercell at one k-point, with the atoms relaxed from where r²SCAN+rVV10 left them after a search in PBEsol, and corrected for its size, with r²SCAN+rVV10's changes of energy in a larger supercell of 120 atoms at four k-points", "program": "Our DFT code, after the semilocal runs in VASP 6.6.1, with our own scripts for the search, the relaxations and the size correction", "known_error": "As it's run here, against 16 measured levels of s and p elements on a site (13 in Si or Ge), this method was 0.10 eV off on average, or 10% of the gap (42% at worst), and mostly too high, where guessing mid-gap is 31% off. That passed our mark. It gave no value for 2 more. The tests of the method as it's run here weren't blind: the calculation, and our rules for which values count, were refined after results on those cases had been seen, though nothing was fitted to them."}, "values": {"host_band_gap_eV": 1.81, "stable_charges": null, "transition_levels": [{"charges": "+2/0", "above_valence_band_eV": null, "below_conduction_band_eV": null}, {"charges": "0/-2", "above_valence_band_eV": null, "below_conduction_band_eV": null}]}}}, "agreement": "This defect has settled charges or levels only in r²SCAN+rVV10, so no other functional confirms them.", "formation_energy_from_the_elements_in_mid_gap": {"about": "The guest comes from its element at 0 K, and any atom that it replaces returns to its own, so no compound limits their chemical potentials. The Fermi level is in the middle of HSE06's gap, and each method has its own lowest charge there. The elements have r²SCAN's structures and magnetic orders in each method, but for weak moments and moves worth under 0.05 eV, and any change that r²SCAN found in a larger supercell is added in each. Unless it's noted otherwise, the r²SCAN and rev-vdW-DF2 values are VASP's, shifted by our DFT code's difference from it on single points in r²SCAN. The HSE06 value comes from the same code and supercells as its levels, with no dispersion forces. The rev-vdW-DF2 value comes from single points in VASP on r²SCAN's structures and spins, at each charge within 0.5 eV of the lowest in r²SCAN. HSE06's and rev-vdW-DF2's formation energies haven't been checked against measurements.", "r²SCAN+rVV10": {"program": "VASP, shifted towards our DFT code", "charge": 0, "energy_eV": 0.48}, "HSE06": {"program": "our DFT code", "charge": 0, "energy_eV": 0.4, "by_charge_with_fermi_level_at_valence_band_top_eV": {"0": 0.4}}, "rev-vdW-DF2": {"program": "VASP, shifted towards our DFT code", "charge": 0, "energy_eV": 0.38}, "agreement": {"on_the_sign": "they agree", "spread_eV": 0.1, "spread_as_percent_of_the_mean_size": 24}}, "explaining_quantities": {"about": "These are for the first supercell, and the charges that came out stable, except those whose energy is only an estimate. Each functional relaxes from the last one's structure, and stops once it's predicted to gain under 8 meV more (16 in r²SCAN, after its first step), so distances may be a few hundredths of an Å off its own minimum, or still the last one's. One k-point can split bonds that should be equal, by as much as 6% for a soft centre in a narrow gap, and so a splitting of that size doesn't show a real distortion. A guest's move off its site may be false too. Orbitals are Kohn–Sham ones at the supercell's one k-point, which misses the band edges, and count from that functional's own valence-band top with no correction for the cell's charge, so they aren't transition levels. The nearest atoms needn't all be bonded.", "host_band_edges_on_r²SCAN+rVV10's_structure_with_the_mean_potentials_aligned": {"r²SCAN+rVV10": {"valence_band_top_eV": 0.0, "conduction_band_bottom_eV": 1.45}, "HSE06": {"valence_band_top_eV": -0.23, "conduction_band_bottom_eV": 1.6}}, "host_static_permittivity_in_r²SCAN_principal_values": [11.1, 76.5, 126.2], "r²SCAN+rVV10": {"moments_and_shares": "within VASP's atomic spheres", "nearest_atoms_of_the_replaced_atom_Å": {"S": [2.47, 2.68, 2.68, 2.84, 2.84]}, "by_charge": {"+2": {"nearest_atoms_Å": {"S": [2.25, 2.34, 2.41, 2.97, 3.47]}, "guest_off_its_site_Å": 0.41, "largest_move_of_a_host_atom_Å": 0.99, "the_cell's_moment_μB": 0, "highest_filled_orbital": {"eV": -0.09, "percent_on_the_guest": 0}, "lowest_empty_orbital": {"eV": 1.62, "percent_on_the_guest": 11}}, "0": {"nearest_atoms_Å": {"S": [2.25, 2.42, 2.44, 2.9, 2.93]}, "guest_off_its_site_Å": 0.3, "largest_move_of_a_host_atom_Å": 0.15, "the_cell's_moment_μB": 0, "highest_filled_orbital": {"eV": -0.17, "percent_on_the_guest": 0}, "lowest_empty_orbital": {"eV": 1.76, "percent_on_the_guest": 1}}, "-2": {"nearest_atoms_Å": {"S": [2.27, 2.41, 2.93, 3.14], "Sb": [2.81]}, "guest_off_its_site_Å": 0.82, "largest_move_of_a_host_atom_Å": 0.67, "the_cell's_moment_μB": 0, "highest_filled_orbital": {"eV": 0.33, "percent_on_the_guest": 17}, "lowest_empty_orbital": {"eV": 1.74, "percent_on_the_guest": 2}}}}, "HSE06": {"moments_and_shares": "Hirshfeld's and Voronoi's, in our DFT code", "nearest_atoms_of_the_replaced_atom_Å": {"S": [2.44, 2.67, 2.67, 2.82, 2.83]}, "by_charge": {"+2": {"is_settled": false, "nearest_atoms_Å": {"S": [2.23, 2.32, 2.39, 2.99, 3.47]}, "guest_off_its_site_Å": 0.42, "largest_move_of_a_host_atom_Å": 1.0, "the_cell's_moment_μB": 0, "highest_filled_orbital": {"eV": -0.14, "percent_on_the_guest": 0}, "lowest_empty_orbital": {"eV": 2.07, "percent_on_the_guest": 5}}, "0": {"is_settled": false, "nearest_atoms_Å": {"S": [2.24, 2.39, 2.41, 2.92, 2.95]}, "guest_off_its_site_Å": 0.3, "largest_move_of_a_host_atom_Å": 0.16, "the_cell's_moment_μB": 0, "highest_filled_orbital": {"eV": -0.23, "percent_on_the_guest": 0}, "lowest_empty_orbital": {"eV": 2.19, "percent_on_the_guest": 1}}, "-2": {"is_settled": false, "nearest_atoms_Å": {"S": [2.26, 2.38, 2.93, 3.13], "Sb": [2.78]}, "guest_off_its_site_Å": 0.81, "largest_move_of_a_host_atom_Å": 0.67, "the_cell's_moment_μB": 0, "highest_filled_orbital": {"eV": 0.28, "percent_on_the_guest": 16}, "lowest_empty_orbital": {"eV": 2.18, "percent_on_the_guest": 1}}}}, "DD-RSH-CAM": {"moments_and_shares": "Hirshfeld's and Voronoi's, in our DFT code", "nearest_atoms_of_the_replaced_atom_Å": {"S": [2.44, 2.67, 2.67, 2.82, 2.83]}, "by_charge": {"+2": {"is_settled": false, "nearest_atoms_Å": {"S": [2.23, 2.32, 2.39, 2.98, 3.47]}, "guest_off_its_site_Å": 0.41, "largest_move_of_a_host_atom_Å": 1.0, "the_cell's_moment_μB": 0, "highest_filled_orbital": {"eV": -0.15, "percent_on_the_guest": 0}, "lowest_empty_orbital": {"eV": 2.05, "percent_on_the_guest": 5}}, "0": {"is_settled": false, "nearest_atoms_Å": {"S": [2.24, 2.39, 2.41, 2.91, 2.95]}, "guest_off_its_site_Å": 0.3, "largest_move_of_a_host_atom_Å": 0.17, "the_cell's_moment_μB": 0, "highest_filled_orbital": {"eV": -0.24, "percent_on_the_guest": 0}, "lowest_empty_orbital": {"eV": 2.17, "percent_on_the_guest": 1}}, "-2": {"is_settled": false, "nearest_atoms_Å": {"S": [2.26, 2.38, 2.92, 3.13], "Sb": [2.8]}, "guest_off_its_site_Å": 0.81, "largest_move_of_a_host_atom_Å": 0.67, "the_cell's_moment_μB": 0, "highest_filled_orbital": {"eV": 0.29, "percent_on_the_guest": 16}, "lowest_empty_orbital": {"eV": 2.15, "percent_on_the_guest": 1}}}}}, "structure": {"host": {"relaxed_in": "r²SCAN+rVV10", "relaxed_by": "our DFT code", "cell": {"a": 11.467, "b": 3.841, "c": 11.223}, "sites": [["Sb", "4c", 0.029, 0.25, 0.1735], ["Sb", "4c", 0.3524, 0.25, 0.9652], ["S", "4c", 0.0497, 0.25, 0.6223], ["S", "4c", 0.2047, 0.25, 0.3092], ["S", "4c", 0.3759, 0.25, 0.561]], "starting_structure": "a calculated one from the Materials Project"}, "defect_in_r²SCAN+rVV10": {"supercell_vectors_Å": [[0.0, 0.0, -11.223], [0.0, -11.467, 0.0], [-11.522, 0.0, 0.0]], "the_16_nearest_atoms_from_the_guest_by_charge_Å": {"+2": [["S", -0.3, 2.0, -0.98], ["S", 1.51, 0.76, 1.62], ["S", 1.57, -0.83, -1.64], ["S", -2.17, 0.86, 1.84], ["S", 1.65, -2.85, 1.09], ["Sb", 3.55, -0.35, 0.04], ["S", -2.18, -2.84, 1.04], ["Sb", 1.68, 3.21, 0.91], ["Sb", 1.64, 1.22, -3.25], ["S", -2.86, -0.94, -2.44], ["Sb", -2.16, 3.13, 0.87], ["Sb", -4.17, -0.24, 0.03], ["Sb", -2.07, 1.37, -3.38], ["S", 3.61, 1.96, -0.94], ["S", -0.26, -1.99, 3.92], ["Sb", -0.21, 1.66, 4.13]], "0": [["S", 0.02, 2.11, -0.77], ["S", -1.78, -0.76, -1.46], ["S", 1.81, -0.75, -1.46], ["S", -1.88, 0.96, 1.99], ["S", 1.92, 0.96, 2.0], ["S", 1.92, -2.75, 1.31], ["S", -1.92, -2.76, 1.31], ["Sb", -3.77, -0.14, 0.31], ["Sb", 3.79, -0.14, 0.3], ["Sb", -1.91, 1.24, -3.08], ["Sb", 1.92, 1.24, -3.08], ["Sb", -1.9, 3.23, 1.06], ["Sb", 1.96, 3.23, 1.06], ["S", 0.0, 0.13, -4.33], ["S", -3.83, 2.1, -0.74], ["S", 3.86, 2.1, -0.73]], "-2": [["S", -0.62, 1.7, -1.37], ["S", 1.55, -1.13, -1.45], ["Sb", 1.41, 2.23, 0.96], ["S", -2.2, 0.44, 1.89], ["S", 1.85, 0.34, 2.52], ["S", -2.31, -1.45, -1.58], ["Sb", 1.57, 0.74, -3.2], ["Sb", 3.68, -0.74, 0.2], ["Sb", -2.32, 0.59, -2.94], ["Sb", -2.4, 2.74, 1.11], ["S", 1.53, -3.3, 1.27], ["S", 3.5, 1.57, -0.64], ["Sb", -3.95, -0.7, 0.2], ["S", -2.31, -3.32, 1.31], ["S", -0.41, 3.29, 2.77], ["S", -0.35, -0.42, -4.31]]}}}, "notes": {"on all the methods": ["Charges from +2 to −2 were calculated, in a supercell of 60 atoms whose images lie 11.2 Å apart. There, at one mean-value k-point, away from Γ, VASP relaxed 77 defect structures with PBEsol, and then, with r²SCAN+rVV10, the best at each charge that the defect held. A relaxation stops, often at its first step in the second functional, once it is predicted to gain under 4 meV more in the first or 8 meV in the second (16 after its first step), and that gain is counted. One that runs out of steps may have up to 50 meV left. The size correction (after Kumagai and Oba) uses a static permittivity of 11 to 126 by axis. Of the structures in PBEsol, 28 began from random distortions on the reported site, at charges of +2, 0 and −2, and ten of these came to no usable end. Where PBEsol left other forms near the best there, the lowest few were relaxed in r²SCAN+rVV10 too. Last, two in PBEsol began from the best structure of a nearby charge. That stage, with its finds carried to nearby charges, lowered the first supercell's own state by 0.12 eV at +2 and 0.23 eV at −2. Since the first supercell's size can decide between close structures, one more of them, at a charge of −2, was relaxed in r²SCAN+rVV10 in a larger one too. No clearly lower state came of that. Each of two sites of Sb had its own search through the charges. The numbers here are for the site Sb2, on which the defect costs least in r²SCAN+rVV10, to within 0.1 eV, in mid-gap.", "That near the valence-band top, and at so high a charge, (+2/0) may not lie in the gap at all, given the error of the correction for the cell's size.", "The levels on the other site are only for information, and are from r²SCAN+rVV10's energies in the first supercell, counted from HSE06's valence-band top. On Sb1 it costs 0.01 eV less in mid-gap, and has (+2/0) at 0.20 eV; (0/−2) at 1.58 eV.", "An electron that might trap itself beside it wasn't sought.", "Only the nearest neighbours are listed, so longer bonds may be left out.", "An element's sites are numbered in the order in which the structure lists them.", "Every value leaves out spin–orbit coupling, which in r²SCAN+rVV10 narrows the host's gap by 0.06 eV (4%).", "The host was relaxed with its symmetry kept. On a coarser k-mesh that both codes took, VASP's gap with the supercell's PAW files differs from our DFT code's in HSE06 by −0.042 eV (−2.3%), and in DD-RSH-CAM by −0.082 eV (−4.5%). The conduction-band bottom is set by our DFT code's gap, so depths below it from VASP's cells would change by as much against VASP's own.", "DD-RSH-CAM's share of exact exchange comes from the electronic permittivity in r²SCAN, and wasn't made self-consistent. Fitted to the screening in the random-phase approximation on r²SCAN's bands, its inverse range is 1.24 Å⁻¹.", "The search can still miss a lower structure. In 91 settled defects of a random sample, twelve further random starting structures at each charge that they held lowered the least energy at some Fermi level by over 0.1 eV in 11, in r²SCAN's first supercell. The median of those falls was 0.4 eV (17% of the gap), and the largest 1.9 eV. Counting unstable charges too, 27 of 424 states fell by over 0.1 eV. This record's values include no such further random structures.", "At a charge of +2 and −2, the stage with random starts replaced the search's earlier state, for a gain of under 0.5 eV. That earlier state may not have gone on to any larger supercell or hybrid, where it could be the lower. ", "To scale any error here, 0.1 eV is 5.5% of this crystal's gap in HSE06. The tests and other runs of ours that the methods' notes cite mostly used earlier builds of the programs."], "on r²SCAN+rVV10": ["Aligned by the mean electrostatic potential, HSE06's valence-band top lies 0.23 eV below r²SCAN+rVV10's, and its conduction-band bottom 0.15 eV above r²SCAN+rVV10's, whose gap is 1.45 eV with the supercell's settings. Unless it is said below, a deep level stays put while those edges move, so its depth changes by that edge's shift.", "With r²SCAN+rVV10, VASP also relaxed the states that are stable or nearly so in a larger supercell, of 120 atoms whose images lie 16.0 Å apart, and corrected them likewise. That changed their energies by −0.06 eV at +2, −0.03 eV at 0 and +0.18 eV at −2. In that cell they and the perfect crystal were last relaxed with four k-points in place of one, which by itself changed their energies by up to 0.01 eV. The results include those changes, while the structures are the first cell's. Any other charge takes the change of the nearest one that was repeated. Counting from the valence-band top, the first cell alone gave (+2/0) at 0.20 eV; (0/−2) unsettled at 1.53 eV.", "The level (+2/0) takes more than one electron at once, and there the charge +1 lies at most 0.21 eV higher (which is what a free hole adds to the charge of 0), so the size of any negative U isn't known. The level (0/−2) is where those two charges cross, but the charge −1 may be stable between them, since its hole might trap itself in so polar a crystal, and no distortion that would trap it was calculated. The charge of 0 may not be stable at all, since the state at a charge of −1 may lie lower.", "At a charge of 0, it has 5 S at 2.25 to 2.93 Å, where Sb had 5 S at 2.47 to 2.84 Å, and lies 0.3 Å off the site. At a charge of +2, it has 4 S at 2.25 to 2.97 Å, where Sb had 5 S at 2.47 to 2.84 Å (of which 1 S is now 3.88 Å away), and lies 0.4 Å off the site, and one S atom has moved 1.0 Å away from the defect's site, and two S have formed a bond of 2.09 Å. At a charge of −2, it has 3 S at 2.27 to 2.93 Å, where Sb had 5 S at 2.47 to 2.84 Å (of which 2 S are now 3.15 Å away), and lies 0.8 Å off the site.", "These further numbers aren't settled. With a calculated band mass of 0.66 free-electron masses, a hydrogen-like model would bind the hole at a charge of −1 by roughly 0.016 eV.", "With the Fermi level less than 0.15 eV above the valence-band top, or less than 0.13 eV below the conduction-band bottom, its energy is below zero, so it would form until it had pushed the Fermi level back.", "The level (+2/0) lies inside r²SCAN's own valence band, and would leave the gap if it moved with that edge to HSE06's.", "The chemical potentials rest on energies at 0 K in r²SCAN+rVV10, by our DFT code, of the elements, the host and any competing phases, each relaxed within its symmetry and searched for lower magnetic states in small cells. Those phases were picked from lists of known and predicted crystals by earlier calculations and learned potentials' estimates, so one may have been missed. Unmeasured cells that seem to be only the host with a little of the guest weren't counted.", "The formation energy depends only on the difference between the two chemical potentials, and other pairs may give the same."], "on HSE06": ["Our DFT code then relaxed the perfect cell and three of the defect's structures in HSE06, on the same lattice but without dispersion forces. The perfect cell's atoms moved by up to 0.03 Å, which gained 0.14 eV, and the defect's structures were given the same moves beforehand. The valence-band top and the gap of 1.84 eV are HSE06's by our DFT code for the crystal's own cell, whose atoms were relaxed likewise, but on a k-mesh and with its symmetry kept. That widened the gap by 0.01 eV.", "At each structure's end our DFT code searched for a lower electronic state, with the net spin free. The atoms were held in that search, so it can miss a state that is lower only once they have moved. For the states that count it found none more than 0.03 eV lower.", "With r²SCAN+rVV10, VASP also relaxed the states that are stable or nearly so in a larger supercell, of 120 atoms whose images lie 16.0 Å apart, and corrected them likewise. That changed their energies by −0.06 eV at +2, −0.03 eV at 0 and +0.18 eV at −2. In that cell they and the perfect crystal were last relaxed with four k-points in place of one, which by itself changed their energies by up to 0.01 eV. HSE06 wasn't run in that cell, and its energies at those charges are given the same changes. Any other charge takes the change of the nearest one that was repeated.", "As the Fermi level rises through the gap, the defect's charge seems to go from +2 to 0, then −2. (+2/0) isn't settled, and came out 0.24 eV above the valence-band top and 1.60 eV below the conduction-band bottom. It takes more than one electron at once, and there the charge +1 lies at most 0.24 eV higher (which is what a free hole adds to the charge of 0), so the size of any negative U isn't known. (0/−2) isn't settled: at a charge of −1, its hole might trap itself in so polar a crystal, and no distortion that would trap it was calculated. Whatever that state's energy, the charges 0 and −2 cross 1.61 eV above the valence-band top and 0.22 eV below the conduction-band bottom. The charge of 0 may not be stable at all, since the state at a charge of −1 may lie lower.", "Counting from the valence-band top, the study from r²SCAN+rVV10's energies, in HSE06's gap of 1.83 eV on r²SCAN's structure, has (+2/0) at 0.21 eV; (0/−2) unsettled at 1.64 eV.", "At a charge of 0, it has 5 S at 2.24 to 2.95 Å, where Sb had 5 S at 2.43 to 2.83 Å, and lies 0.3 Å off the site. At a charge of +2, it has 4 S at 2.23 to 2.99 Å, where Sb had 5 S at 2.43 to 2.83 Å (of which 1 S is now 3.89 Å away), and lies 0.4 Å off the site, and one S atom has moved 1.0 Å away from the defect's site, and two S have formed a bond of 2.09 Å. At a charge of −2, it has 3 S at 2.26 to 2.93 Å, where Sb had 5 S at 2.43 to 2.83 Å (of which 2 S are now 3.13 to 3.16 Å away), and lies 0.8 Å off the site.", "The defect's own relaxation in HSE06 gained 0.03 eV at +2, 0.02 eV at 0 and 0.05 eV at −2."], "on DD-RSH-CAM": ["Our DFT code then relaxed the perfect cell and three of the defect's structures in DD-RSH-CAM, on the same lattice but without dispersion forces. The perfect cell's atoms moved by up to 0.03 Å, which gained 0.10 eV, and the defect's structures were given the same moves beforehand. The valence-band top and the gap of 1.81 eV are DD-RSH-CAM's by our DFT code for the crystal's own cell, whose atoms were relaxed likewise, but on a k-mesh and with its symmetry kept. That widened the gap by 0.01 eV. DD-RSH-CAM's share of exact exchange falls from 100% at short range to 9% at long range, which is the inverse of the crystal's electronic permittivity, and is half way between at 0.4 Å.", "At each structure's end our DFT code searched for a lower electronic state, with the net spin free. The atoms were held in that search, so it can miss a state that is lower only once they have moved. For the states that count it found none more than 0.03 eV lower.", "With r²SCAN+rVV10, VASP also relaxed the states that are stable or nearly so in a larger supercell, of 120 atoms whose images lie 16.0 Å apart, and corrected them likewise. That changed their energies by −0.06 eV at +2, −0.03 eV at 0 and +0.18 eV at −2. In that cell they and the perfect crystal were last relaxed with four k-points in place of one, which by itself changed their energies by up to 0.01 eV. DD-RSH-CAM wasn't run in that cell, and its energies at those charges are given the same changes. Any other charge takes the change of the nearest one that was repeated.", "As the Fermi level rises through the gap, the defect's charge seems to go from +2 to 0, then −2. (+2/0) isn't settled, and came out 0.24 eV above the valence-band top and 1.57 eV below the conduction-band bottom. It takes more than one electron at once, and there the charge +1 lies at most 0.24 eV higher (which is what a free hole adds to the charge of 0), so the size of any negative U isn't known. (0/−2) isn't settled: at a charge of −1, its hole might trap itself in so polar a crystal, and no distortion that would trap it was calculated. Whatever that state's energy, the charges 0 and −2 cross 1.62 eV above the valence-band top and 0.19 eV below the conduction-band bottom. The charge of 0 may not be stable at all, since the state at a charge of −1 may lie lower.", "Counting from the valence-band top, the study from r²SCAN+rVV10's energies, in HSE06's gap of 1.8 eV, has (+2/0) at 0.21 eV; (0/−2) unsettled at 1.64 eV. That puts (+2/0) 1.62 eV below HSE06's conduction-band bottom.", "At a charge of 0, it has 5 S at 2.24 to 2.95 Å, where Sb had 5 S at 2.44 to 2.83 Å, and lies 0.3 Å off the site. At a charge of +2, it has 4 S at 2.23 to 2.98 Å, where Sb had 5 S at 2.44 to 2.83 Å (of which 1 S is now 3.90 Å away), and lies 0.4 Å off the site, and one S atom has moved 1.0 Å away from the defect's site, and two S have formed a bond of 2.09 Å. At a charge of −2, it has 3 S at 2.26 to 2.92 Å, where Sb had 5 S at 2.44 to 2.83 Å (of which 2 S are now 3.14 Å away), and lies 0.8 Å off the site.", "The defect's own relaxation in DD-RSH-CAM gained 0.02 eV at +2, 0.02 eV at 0 and 0.04 eV at −2."]}, "run_times": ["HSE06 single point, with a search for lower states, in our DFT code (60 atoms): 132 s on 8 vCPUs (AMD EPYC).", "HSE06 relaxation, with a search for lower states, in our DFT code (60 atoms): 11 s on one H100.", "HSE06 band edges of the host in our DFT code, 2 runs (20 atoms): 21 to 49 s each on 16 vCPUs (AMD EPYC, Intel Xeon).", "HSE06 relaxation of the host's own cell in our DFT code (20 atoms): 162 s on 8 vCPUs (Intel Xeon).", "HSE06 relaxation, with a search for lower states, in our DFT code, 3 runs (60 atoms): 253 to 678 s each on 8 vCPUs (AMD EPYC, Intel Xeon).", "DD-RSH-CAM single point, with a search for lower states, in our DFT code (60 atoms): 189 s on 8 vCPUs (AMD EPYC).", "DD-RSH-CAM relaxation, with a search for lower states, in our DFT code, 4 runs (60 atoms): 157 to 927 s each on 8 vCPUs (AMD EPYC, Intel Xeon).", "DD-RSH-CAM band edges of the host in our DFT code, 2 runs (20 atoms): 25 to 55 s each on 16 vCPUs (AMD EPYC, Intel Xeon).", "DD-RSH-CAM relaxation of the host's own cell in our DFT code (20 atoms): 129 s on 8 vCPUs (AMD EPYC).", "HSE06 single point of a reference in our DFT code, 2 runs (2 atoms): 18 to 28 s each on 8 vCPUs (AMD EPYC).", "r²SCAN+rVV10 single point, with a search for lower states, in our DFT code, 4 runs (60 atoms): 47 to 95 s each on 8 vCPUs (AMD EPYC, Intel Xeon).", "r²SCAN+rVV10 single point of a reference in our DFT code, 2 runs (2 atoms): 8 to 18 s each on 8 vCPUs (Intel Xeon)."]}